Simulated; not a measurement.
{"formula": "MnP3", "space_group": "Pnma", "property": "magnetic moments under pressure", "method": {"name": "r²SCAN, from cells of slightly less and more volume with the shape and atoms relaxed, at 0 K", "program": "dft", "known_error": "In our tests of r²SCAN on three strongly magnetic metals, the net moment's fall with pressure was within 12% of the measured one in two of them, but three times too small in YFe₂, and in 29 crystals whose d ln m/d ln V was 1 or more, another meta-GGA found no magnetic order in half, and typically differed by a factor of two in the rest."}, "notes": ["The remaining notes are on the crystal's structure and ground state.", "r²SCAN can give a metal moments that are too large, or that the real one lacks, and can choose the wrong order."], "caution": "The crystal's structure or ground state is in some doubt; see the notes after the results.", "structure": {"cell": {"a": 14.924, "b": 3.228, "c": 4.881}, "sites": [["Mn", "4c", 0.1516, 0.25, 0.1592], ["P", "4c", 0.0145, 0.25, 0.348], ["P", "4c", 0.2946, 0.25, 0.9728], ["P", "4c", 0.3799, 0.25, 0.3457]], "relaxed_in": "r²SCAN", "starting_structure": "a guess, made by putting other elements into another crystal's structure, and relaxing or resizing it with learned potentials"}, "values": {"log_moment_slope_with_log_volume": 2.45, "hydrostatic_bulk_modulus_GPa": 99.3}, "ground_state": {"method": "r²SCAN", "program": "dft", "energy_above_hull_meV_per_atom": 34, "magnetic_order": "antiferromagnetic"}, "notes_on_the_results": {"notes": ["With 2% less and more volume (steps of 0.02 in ln V), and the shape and atoms relaxed, in the same magnetic order, the pressure changes by +2.09 and −1.88 GPa, which is a bulk modulus of 99.3 GPa. Each 1% of volume changes a by 0.21%, b by 0.70% and c by 0.08%.", "The integral of the spin density's size, which is 0.56 μB per atom, changes by −4.86% when squeezed and by +4.93% when stretched, so d ln m/d ln V is 2.45.", "The remaining notes are on the crystal's structure and ground state.", "Learned potentials relaxed some other structures of this formula and put them higher, and DFT didn't calculate them, so one may still be lower."]}, "run_times": {"this_property": ["r²SCAN relaxation in a fixed cell, 6 runs (16 atoms, 390 k-points, spin-polarised): from 29 s (2 steps) to 70 s (4 steps) on 16 vCPUs, summing to 5.5 min."]}}